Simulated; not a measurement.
{"formula": "La4PS3", "space_group": "Pm-3m", "property": "electric field gradients and quadrupole couplings", "method": {"name": "r²SCAN+rVV10", "program": "dft", "known_error": "In our tests on 74 crystals, 83 quadrupole couplings of various elements lay typically 10% from the measured ones, and within 25% four times in five, though small ones can be far off."}, "notes": ["The gradients are for atoms at rest. Vzz is the tensor's principal value of largest size. A coupling is the size of eQVzz/h, for the isotope's tabulated quadrupole moment Q (Stone, IAEA, INDC(NDS)-0833, 2021). A site's number counts its element's sites in the structure's order."], "caution": "Some of these results are doubtful; see the notes after them.", "structure": {"cell": {"a": 5.911}, "sites": [["La", "1a", 0, 0, 0], ["La", "3c", 0, 0.5, 0.5], ["P", "1b", 0.5, 0.5, 0.5], ["S", "3d", 0.5, 0, 0]], "relaxed_in": "r²SCAN+rVV10", "starting_structure": "a calculated one from the Alexandria database"}, "values": {"sites": {"La1": {"Vzz_1e21_V_per_m2": 0.0}, "La2": {"Vzz_1e21_V_per_m2": -8.67, "asymmetry": 0.0, "Vzz_axis": "along ⟨100⟩ (towards a neighbouring P)", "isotope": "139La", "quadrupole_coupling_size_MHz": 43.2, "highest_NQR_line_MHz": 9.26}, "P": {"Vzz_1e21_V_per_m2": 0.0}, "S": {"Vzz_1e21_V_per_m2": 0.56, "asymmetry": 0.0, "isotope": "33S", "quadrupole_coupling_size_MHz": 0.943, "highest_NQR_line_MHz": 0.472}}}, "ground_state": {"method": "r²SCAN+rVV10", "program": "dft", "energy_above_hull_meV_per_atom": 0, "magnetic_order": "none"}, "notes_on_the_results": {"notes": ["At S, a coarser mesh of k-points may change the gradient by up to a quarter, or by 0.04 × 10²¹ V/m² where it is small."]}, "run_times": {"this_property": ["r²SCAN+rVV10 single point with electric field gradients (8 atoms, 2,048 k-points): 8 s on 16 vCPUs (AMD EPYC).", "r²SCAN+rVV10 single point with electric field gradients (8 atoms, 11×11×11 k-mesh): 14 s on 4 vCPUs (AMD EPYC).", "Together these used 3.1 vCPU-minutes."]}}